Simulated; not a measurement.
{"material": "amorphous As₁₄Sb₁₀Si₉S₆₇", "family": "chalcogenide glasses", "design": {"Ge": 0, "As": 14, "Sb": 10, "Si": 9, "Ga": 0, "chalcogens": {"S": 100}}, "nominal_atomic_percent": {"As": 14, "Sb": 10, "Si": 9, "S": 67.0}, "method": "Two learned potentials were used, both NEPs fitted to r²SCAN-D3. The second is the first, fitted further with 1,739 structures of Sb with S, Se or Te. The first cooled 16 melts of about 400 atoms from 1400 K at 0.5 K/ps in LAMMPS. The second cooled 16 melts of about 400 atoms from 1400 K at 0.5 K/ps in LAMMPS. The melts were cooled under 0.1 GPa, which was then released. The density and the number density are the first potential's, at 300 K, over the 16 of its glasses that stayed amorphous. The neighbours are the second's, at 300 K, over the 16 of its own that stayed amorphous, and its density is given apart, as that hasn't been compared with measurements. The mean coordination counts an atom's neighbours, which lie within 1.18 times the sum of the covalent radii. The neighbours are counted in the same way. The rest are means over small cells of about 79 atoms, which the second potential quenched faster, at its own density. r²SCAN-D3 in the DFT code relaxed the atoms without spin, with the volume held, and HSE06 was run on the result. A gap lies between a cell's highest filled and lowest empty levels at Γ. The gap without tail states leaves about four orbitals per hundred atoms out of each band. The formation energy is from the elements' crystals, with no correction. The quench is many orders of magnitude faster than any real melt's, and the glass has no hydrogen or pores, so a deposited film may be denser or lighter. This composition may crystallise or unmix when it is really melted. The potentials' structures are approximate, which can leave the gaps a little too narrow, and the second's haven't been compared with measurements. No glass with Sb and without Ge was compared with measurements. In such selenides the first potential has given Sb four Se at 2.72 Å, where measured Ge–Ga–Sb–Se glasses have three at 2.58 Å, so its network, and with it the density, may be an artefact.", "check_against_measurements": {"summary": "This method's density was compared with 44 bulk chalcogenide glasses. It was 5% low on average and 12% low at worst, and a change between any two was off by 4.4% (root mean square). Between like glasses of one series it did no better than keeping the volume of an atom constant. The error follows the composition, for a reason that is unchecked. Ge–As–Se glasses with at most 25% Ge and at least 60% Se were 6 to 10% too light and GeS₂ 12%, while selenides with 33 to 40% Ge were within 2%, glasses with Ga within about 3%, and tellurides 0 to 5% too light. The number density is the same quantity over the known mean mass, so it has the same errors. No deposited film was compared, and nor was any gap, formation energy or coordination number.", "properties": {"density": {"bar": "met", "least_change_taken_as_resolved": "13%"}, "number density": {"bar": "met", "least_change_taken_as_resolved": "13%"}}}, "density_g_per_cm3": {"mean": 2.755, "standard_error": 0.006}, "atoms_per_nm3": {"mean": 35.543, "standard_error": 0.082}, "mean_coordination": {"mean": 2.429, "standard_error": 0.002}, "formation_energy_ev_per_atom": {"mean": -0.244, "standard_error": 0.002}, "r2scan_gap_ev": null, "r2scan_gap_without_tail_states_ev": {"mean": 2.236, "standard_error": 0.026}, "hse06_gap_ev": null, "hse06_gap_without_tail_states_ev": {"mean": 2.862, "standard_error": 0.028}, "each_glass_density_g_per_cm3": [2.734, 2.82, 2.746, 2.783, 2.72, 2.775, 2.735, 2.767, 2.773, 2.725, 2.758, 2.745, 2.733, 2.745, 2.755, 2.761], "neighbours": {"As": {"As": {"number": 0.016, "distance_angstrom": 2.537}, "Sb": {"number": 0.002, "distance_angstrom": 2.873}, "S": {"number": 3.011, "distance_angstrom": 2.293}}, "Sb": {"As": {"number": 0.003, "distance_angstrom": 2.873}, "Si": {"number": 0.002, "distance_angstrom": 2.94}, "S": {"number": 3.056, "distance_angstrom": 2.494}}, "Si": {"Sb": {"number": 0.002, "distance_angstrom": 2.94}, "Si": {"number": 0.042, "distance_angstrom": 2.582}, "S": {"number": 4.0, "distance_angstrom": 2.128}}, "S": {"As": {"number": 0.629, "distance_angstrom": 2.293}, "Sb": {"number": 0.456, "distance_angstrom": 2.494}, "Si": {"number": 0.537, "distance_angstrom": 2.128}, "S": {"number": 0.37, "distance_angstrom": 2.059}}}, "small_cells": {"asked": 6, "relaxed": 6, "with_hse06": 6, "whose_relaxation_ended_early": 0, "with_crystalline_order": 0}, "second_potentials_density_g_per_cm3": {"mean": 2.8, "standard_error": 0.004}, "notes_on_the_results": {"why_null": "Values of r2scan_gap_ev and hse06_gap_ev that aren't known to be sound are left out."}, "run_times": ["the first learned potential's quench at 0.5 K/ps in LAMMPS, 4 melts to a run, 4 runs (400 atoms): 4,534 to 6,207 s each on 4 vCPUs (AMD EPYC, Intel Xeon).", "the second learned potential's quench at 0.5 K/ps in LAMMPS, 16 melts to a run: 5,872 s on 16 vCPUs (AMD EPYC).", "the second learned potential's quench of small cells in LAMMPS, 6 cells to a run: 122 s on 8 vCPUs (AMD EPYC).", "r²SCAN-D3 relaxation of the atoms in the DFT code, 6 cells to a run: 557 s on 16 vCPUs (Intel Xeon).", "HSE06 single point, 6 cells to a run: 196 s on 16 vCPUs (Intel Xeon).", "r²SCAN-D3 single point, 6 cells to a run: 97 s on 16 vCPUs (Intel Xeon)."]}